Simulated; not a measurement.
{"material": "ScIr₂ on c-BN(001)", "family": "contacts to nitride semiconductors", "design": {"semiconductor": "c-BN", "face": "(001)", "contact": "ScIr2"}, "name": "ScIr₂ on c-BN(001)", "semiconductor": "c-BN", "semiconductor_face": "(001)", "contact": "ScIr2", "contact_structure": "relaxed from COD 2310175", "contact_space_group": "Fd-3m", "spin": "none, so any magnetic order is left out", "terminating_element": null, "segregated_element": null, "method": "Periodic cells of alternating semiconductor and contact, each with two interfaces and its own orientation of the contact, which takes the strain. The learned potential PET-MAD chose each cell's endings and arrangement. Our DFT code then relaxed all but the semiconductor's middle in r²SCAN (PAW, 480 eV). A barrier joins r²SCAN's Fermi level to the bulk's HSE06 band edges through the electrostatic potential in that middle, with spin–orbit coupling in the valence edge. It and the interface energy are means of the cell's two interfaces. The interface energy is against the bulk semiconductor and the strained contact, whose strain energy is the learned potential's, at the chemical potentials given, which are in the middle of any range that is left free, and against the pure element for any added atoms. That with no reservoir has each cell at the potentials that favour it least, of those that the two crystals allow. A relaxation has settled once its forces are under 0.12 eV/Å and the next step promises under 0.03 eV, or once they are under 0.35 eV/Å and two steps have gained under 0.03 eV.", "check_against_measurements": {"summary": "This method failed its comparison with measurements on such contacts. Against published electron barriers of 13 contacts on GaN and AlN, it was 1.16 eV off (root mean square), though studies of n-type and p-type layers differ by more than that among themselves. Within one study, the difference between two contacts was 1.00 eV off, which is worse than the 0.42 eV of predicting none. AlGaN₂, BN, most compounds and interface energies are unchecked. That comparison came before the search was made to favour stoichiometric faces, and a rerun of most of its cases was still worse than predicting none. The calculated gaps of GaN and AlN are 3.15 and 5.61 eV, against a measured 3.43 (Liu et al., MRS Proceedings) and 6.02 (Physical Review B 82, 075208, 2010). So these values are this method's, and aren't known to be a real contact's.", "properties": {}}, "notes": ["with one cell, the barrier is that of the arrangement found, and another search could give a different one", "every interface is clean and at 0 K; the search lets the outer 3 to 4 Å of each crystal mix, which for a reactive metal can take up most or all of the contact, as that may be only 11 Å thick", "the search is short and can miss the lowest arrangement, and the barriers have no image lowering or band bending", "the k-mesh is shifted to leave out the zone's centre, so states at a band's very edge aren't sampled; a negative barrier means that the Fermi level lies in the band, and its size is rough", "VASP supplied the band edges' small steps from the k-mesh to the true extrema, and the spin–orbit shift", "in choosing the cells, any more or less N than a stoichiometric face has was priced at whichever end of the semiconductor's range of chemical potentials favours it least"], "electron_barrier_eV": 3.89, "hole_barrier_eV": 1.89, "hse06_band_gap_eV": 5.78, "interface_energy_J_per_m2": 2.69, "interface_energy_with_no_reservoir_J_per_m2": 3.45, "values_are": "means over the cells", "cells_without_a_result": 0, "barrier_standard_error_eV": 0.35, "barrier_standard_error_is": "from the difference between a cell's two interfaces", "chemical_potentials_against_the_elements_eV": {"B": -1.32, "N": -1.32, "Sc": -1.24, "Ir": -0.62}, "cells": [{"contact_face": "(100)", "contact_strains_percent": [-1.8, -1.8], "area_angstrom2": 26.1, "formula": "B40Ir14N40Sc9", "electron_barrier_eV": 3.89, "hole_barrier_eV": 1.89, "interface_energy_J_per_m2": 2.69, "rough_electron_barriers_at_the_semiconductors_upper_and_lower_faces_from_the_field_in_its_middle_eV": [4.23, 3.54], "k_mesh": [6, 6, 1], "largest_force_eV_per_angstrom": 0.278, "relaxation_settled": true, "thickest_mixed_layer_angstrom": 0.0, "contact_atoms": 23, "contact_atoms_over_3.6_angstrom_from_the_semiconductors": 15, "structure_from_the_learned_potential": {"lattice_angstrom": [[5.11, 0.0, 0.0], [0.0, 5.11, 0.0], [1.32, -2.441, 32.514]], "species": ["Ir", "Ir", "Sc", "Ir", "Sc", "Sc", "B", "B", "N", "N", "N", "N", "B", "B", "B", "B", "N", "N", "N", "N", "B", "B", "B", "B", "N", "N", "N", "N", "B", "B", "B", "B", "N", "N", "N", "N", "B", "B", "B", "B", "N", "N", "N", "N", "B", "B", "B", "B", "N", "N", "N", "N", "B", "B", "B", "B", "N", "N", "N", "N", "B", "B", "B", "B", "N", "N", "N", "N", "B", "B", "B", "B", "N", "N", "N", "N", "B", "B", "B", "B", "N", "N", "N", "N", "B", "B", "Ir", "Sc", "Ir", "Ir", "Sc", "Ir", "Ir", "Sc", "Ir", "Ir", "Sc", "Ir", "Ir", "Sc", "Ir", "Ir", "Sc"], "cartesian_positions_angstrom": [[1.27, 1.094, -12.208], [3.77, 1.242, -12.192], [5.088, 3.694, -11.537], [2.559, 4.498, -10.613], [2.534, 2.015, -9.895], [5.092, 0.945, -9.456], [3.784, 3.918, -8.938], [1.316, 3.92, -8.94], [3.843, 2.594, -8.194], [1.251, 2.598, -8.193], [1.249, 5.084, -8.046], [3.851, 5.08, -8.04], [5.104, 2.563, -7.257], [2.549, 2.554, -7.256], [2.55, 0.018, -7.211], [-0.004, 5.096, -7.147], [2.551, 1.296, -6.327], [2.55, 3.822, -6.317], [5.106, 1.293, -6.311], [-0.006, 3.809, -6.292], [1.275, 1.29, -5.413], [3.829, 1.29, -5.412], [1.277, 3.818, -5.405], [3.824, 3.82, -5.405], [1.275, 0.001, -4.519], [3.828, 0.002, -4.518], [1.278, 2.551, -4.499], [3.827, 2.553, -4.5], [2.553, 2.553, -3.603], [2.552, 0.002, -3.613], [5.108, 2.554, -3.605], [5.108, 0.002, -3.613], [2.555, 3.832, -2.71], [2.555, 1.278, -2.71], [5.11, 3.832, -2.71], [5.11, 1.278, -2.71], [3.832, 1.278, -1.807], [3.832, 3.832, -1.807], [1.278, 1.278, -1.807], [1.278, 3.832, -1.807], [3.832, 2.555, -0.903], [3.832, 5.11, -0.903], [1.278, 2.555, -0.903], [1.278, 5.11, -0.903], [0.0, 0.0, 0.0], [0.0, 2.555, 0.0], [2.555, 0.0, 0.0], [2.555, 2.555, 0.0], [0.0, 1.278, 0.903], [0.0, 3.832, 0.903], [2.555, 1.278, 0.903], [2.555, 3.832, 0.903], [1.278, 3.832, 1.807], [1.278, 1.278, 1.807], [3.832, 3.832, 1.807], [3.832, 1.278, 1.807], [1.278, 5.11, 2.71], [1.278, 2.555, 2.71], [3.832, 5.11, 2.71], [3.832, 2.555, 2.71], [2.559, 2.556, 3.613], [2.559, 0.002, 3.612], [-0.003, 2.553, 3.612], [-0.002, -0.001, 3.613], [5.109, 3.83, 4.507], [2.562, 3.835, 4.508], [5.108, 1.275, 4.509], [2.562, 1.278, 4.51], [1.281, 3.832, 5.406], [1.28, 1.278, 5.409], [3.837, 3.832, 5.42], [3.836, 1.278, 5.427], [1.282, 2.556, 6.291], [1.28, -0.002, 6.292], [3.837, 2.561, 6.323], [3.836, 5.103, 6.322], [2.557, 2.572, 7.224], [2.555, 5.084, 7.228], [0.01, 2.581, 7.228], [0.006, 5.093, 7.226], [2.489, 1.276, 8.083], [0.079, 1.281, 8.084], [0.053, 3.844, 8.12], [2.511, 3.82, 8.12], [1.283, 1.278, 8.951], [1.282, 3.837, 8.962], [3.838, 1.268, 9.608], [3.839, 3.825, 9.878], [1.432, 0.031, 10.763], [1.125, 2.518, 10.777], [3.841, 1.281, 12.152], [5.137, 4.011, 12.731], [2.556, 3.671, 12.703], [1.281, 1.288, 13.81], [3.989, 2.565, 14.636], [3.668, 5.086, 14.668], [1.274, 3.848, 15.556], [2.537, 1.45, 16.518], [5.092, 1.144, 16.531], [3.83, 3.826, 17.393], [1.398, 5.095, 18.395], [1.152, 2.566, 18.414], [3.849, 1.236, 19.215]]}, "structure_relaxed_in_r2scan": {"lattice_angstrom": [[5.11, 0.0, 0.0], [0.0, 5.11, 0.0], [1.302, -2.542, 32.503]], "species": ["Ir", "Ir", "Sc", "Ir", "Sc", "Sc", "B", "B", "N", "N", "N", "N", "B", "B", "B", "B", "N", "N", "N", "N", "B", "B", "B", "B", "N", "N", "N", "N", "B", "B", "B", "B", "N", "N", "N", "N", "B", "B", "B", "B", "N", "N", "N", "N", "B", "B", "B", "B", "N", "N", "N", "N", "B", "B", "B", "B", "N", "N", "N", "N", "B", "B", "B", "B", "N", "N", "N", "N", "B", "B", "B", "B", "N", "N", "N", "N", "B", "B", "B", "B", "N", "N", "N", "N", "B", "B", "Ir", "Sc", "Ir", "Ir", "Sc", "Ir", "Ir", "Sc", "Ir", "Ir", "Sc", "Ir", "Ir", "Sc", "Ir", "Ir", "Sc"], "cartesian_positions_angstrom": [[1.254, 1.196, -12.131], [3.782, 1.296, -12.161], [5.084, 3.744, -11.438], [2.551, 4.546, -10.606], [2.548, 2.102, -9.843], [5.103, 0.988, -9.38], [3.956, 3.91, -8.981], [1.145, 3.908, -8.979], [3.862, 2.599, -8.19], [1.241, 2.599, -8.188], [1.264, 5.074, -8.07], [3.841, 5.074, -8.067], [5.107, 2.559, -7.233], [2.552, 2.561, -7.258], [2.553, 0.011, -7.236], [-0.004, 5.099, -7.154], [2.549, 1.292, -6.342], [2.543, 3.824, -6.324], [5.105, 1.286, -6.312], [-0.004, 3.816, -6.292], [1.278, 1.288, -5.419], [3.822, 1.285, -5.42], [1.278, 3.824, -5.406], [3.818, 3.829, -5.416], [1.275, 0.005, -4.52], [3.825, 0.003, -4.518], [1.276, 2.551, -4.507], [3.826, 2.556, -4.518], [2.554, 2.554, -3.61], [2.55, 0.001, -3.614], [5.102, 2.554, -3.61], [5.106, 0.001, -3.614], [2.555, 3.832, -2.71], [2.555, 1.278, -2.71], [5.11, 3.832, -2.71], [5.11, 1.278, -2.71], [3.832, 1.278, -1.807], [3.832, 3.832, -1.807], [1.278, 1.278, -1.807], [1.278, 3.832, -1.807], [3.832, 2.555, -0.903], [3.832, 5.11, -0.903], [1.278, 2.555, -0.903], [1.278, 5.11, -0.903], [0.0, 0.0, 0.0], [0.0, 2.555, 0.0], [2.555, 0.0, 0.0], [2.555, 2.555, 0.0], [0.0, 1.278, 0.903], [0.0, 3.832, 0.903], [2.555, 1.278, 0.903], [2.555, 3.832, 0.903], [1.278, 3.832, 1.807], [1.278, 1.278, 1.807], [3.832, 3.832, 1.807], [3.832, 1.278, 1.807], [1.278, 5.11, 2.71], [1.278, 2.555, 2.71], [3.832, 5.11, 2.71], [3.832, 2.555, 2.71], [2.558, 2.561, 3.615], [2.557, 0.002, 3.614], [-0.003, 2.554, 3.614], [-0.002, -0.005, 3.612], [5.109, 3.83, 4.514], [2.56, 3.837, 4.515], [5.113, 1.273, 4.509], [2.556, 1.281, 4.511], [1.279, 3.832, 5.412], [1.279, 1.278, 5.414], [3.835, 3.83, 5.427], [3.835, 1.28, 5.422], [1.28, 2.556, 6.304], [1.281, -0.001, 6.304], [3.833, 2.556, 6.338], [3.832, 5.11, 6.331], [2.55, 2.579, 7.23], [2.552, 5.082, 7.23], [0.008, 2.582, 7.23], [0.005, 5.085, 7.226], [2.481, 1.273, 8.094], [0.076, 1.28, 8.094], [0.048, 3.837, 8.135], [2.51, 3.828, 8.136], [1.279, 1.276, 8.95], [1.279, 3.834, 8.973], [3.834, 1.276, 9.561], [3.832, 3.832, 9.855], [1.32, 0.028, 10.816], [1.233, 2.524, 10.822], [3.826, 1.277, 12.122], [5.103, 3.908, 12.734], [2.545, 3.765, 12.747], [1.266, 1.288, 13.857], [3.936, 2.565, 14.676], [3.732, 5.087, 14.691], [1.262, 3.841, 15.598], [2.5, 1.409, 16.53], [5.06, 1.17, 16.604], [3.811, 3.804, 17.451], [1.375, 5.049, 18.418], [1.181, 2.519, 18.471], [3.828, 1.192, 19.311]]}}], "notes_on_the_results": {"notes": ["the search could add or remove atoms at the chemical potentials given, as if from a reservoir, and the interface energy includes what that gained; had the two crystals been their only source, with pure elements left over, the same cells would give 3.45 J/m², or less if those elements reacted in turn"]}, "run_times": ["structure search with the learned potential PET-MAD, 2 runs (103 to 159 atoms): 613 to 694 s each on 16 vCPUs (AMD EPYC, Intel Xeon).", "r²SCAN relaxation in our DFT code (103 atoms): 495 s on 16 vCPUs (Intel Xeon).", "r²SCAN single point in our DFT code (103 atoms): 462 s on 16 vCPUs (Intel Xeon)."]}